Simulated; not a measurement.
{"formula": "CaBiF5", "space_group": "P2_1/c", "property": "band gap", "method": {"name": "HSE06, without phonons or spin–orbit coupling, but for the values that name the coupling", "program": "dft", "known_error": "In our tests on 56 compounds of Tl, Pb or Bi, HSE06 without spin–orbit coupling missed the measured gap by 0.5 eV on average, and was usually too wide."}, "notes": ["The change that spin–orbit coupling makes to the gap is from HSE06 made self-consistent with it.", "In our tests on 16 gaps under 4 eV, HSE06 with the coupling was 0.2 eV narrower than measured on average, and it can be 1 eV narrower in an ionic crystal.", "Coordinates of k are in the reciprocal axes of the conventional cell."], "values": {"band_gap_eV": 6.03, "gap_type": "indirect", "valence_top_at": "Γ", "conduction_bottom_at": "zone-boundary point k = (0.5, 0, 0)", "least_direct_gap_eV": 6.17, "least_direct_gap_at": "zone-boundary point k = (0.5, 0, 0)", "band_gap_with_spin_orbit_eV": 5.45, "least_direct_gap_with_spin_orbit_eV": 5.59}, "structure": {"cell": {"a": 4.615, "b": 11.413, "c": 7.622, "beta": 91.79}, "sites": [["Ca", "4e", 0.0492, 0.0154, 0.2505], ["Bi", "4e", 0.4474, 0.2459, 0.0343], ["F", "4e", 0.1479, 0.2273, 0.2451], ["F", "4e", 0.1613, 0.0929, 0.525], ["F", "4e", 0.155, 0.094, 0.9789], ["F", "4e", 0.3659, 0.6367, 0.7469], ["F", "4e", 0.3931, 0.6061, 0.2711]], "relaxed_in": "r²SCAN", "starting_structure": "a calculated one from the Alexandria database"}, "ground_state": {"method": "r²SCAN", "program": "dft", "energy_above_hull_meV_per_atom": 39, "band_gap_eV": 5.09, "band_gap_with_spin_orbit_eV": 4.52, "magnetic_order": "none"}, "run_times": {"this_property": ["HSE06 single point with band energies (28 atoms, 20 k-points, bands at 6 k-points): 30 s on 16 vCPUs (AMD EPYC).", "HSE06 single point (28 atoms, 12 k-points): 15 s on 16 vCPUs (AMD EPYC).", "HSE06+SOC single point (28 atoms, 12 k-points): 1.9 min on 16 vCPUs (AMD EPYC).", "Together these used 42 vCPU-minutes."]}}